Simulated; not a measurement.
{"material": "amorphous Si₈₅Al₉B₆ oxynitride with 62% N", "family": "silicate glasses and oxynitrides", "design": {"base": "Si", "second": "B", "second_percent": 6, "third": "Al", "third_percent": 9, "fourth": null, "fourth_percent": 0, "nitrogen": 62}, "nominal_atomic_percent": {"Al": 3.64, "B": 2.43, "N": 36.89, "O": 22.61, "Si": 34.42}, "method": "One cell of this glass, which learned potentials quenched from the melt and DFT then relaxed. One cell's values scatter about the glass's. Springs kept the hot anions from pairing. So fast a quench leaves more disorder than a real glass has, and the composition may really crystallise or unmix. VASP then calculated the cells in r²SCAN+rVV10 at one k-point, without spin. A cell counts as relaxed if no force is over 0.15 eV/Å. A learned potential proposes how the ions follow a strain or a field, and directions in which it slides are pinned. That can leave one cell's modulus a fifth too high. The moduli are Voigt's averages, an upper bound. Neighbours are counted within 1.32 times the cation's usual distance to its three nearest anions, and their means are over the cations. The mean bond length averages each kind of bond's median. The formation energy is from the elements' crystals and molecules, whose runs had their own cutoff and k-meshes, with no correction. The electrons' responses are plain r²SCAN's. The spectrum is of independent electrons on a finer mesh, with the empty bands raised by HSE06's shift. Tauc's line is fitted where α is 30,000 to 200,000 per cm, and no gap is given where it ends well below the cells' lowest transitions. The index is at 633 nm, from ε∞ in a finite field, with that spectrum's dispersion.", "check_against_measurements": {"summary": "Against measurements on dense films and bulk glasses of oxides and oxynitrides, this method's mean error, and its root-mean-square error in a change, were: density 1% low and 5% (45 cases); Young's modulus 18% low and 21% (29 cases); index 1% high and 3% (34 cases); dielectric constant κ 3% low and 37% (76 cases); Tauc gap 13% low and 23% (31 cases, and 1 with no value). Over amorphous materials of all sorts, they were 1% high and 2% for 50 bond lengths, and 1% high and 13% for 53 coordination numbers. No formation energy or thermal conductivity was compared.", "properties": {"density": {"bar": "met", "least_change_taken_as_resolved": "12%"}, "Young's modulus": {"bar": "missed, with an error in a change of 21% (23% among films), against a bar of 11% and 64% for predicting no change", "least_change_taken_as_resolved": "26%"}, "refractive index": {"bar": "missed, with an error in a change of 4.1% among films, against a bar of 3.5% and 19% for predicting no change", "least_change_taken_as_resolved": "7%"}, "dielectric constant κ": {"bar": "missed, with an error in a change of 37% (45% among films), against a bar of 15% and 90% for predicting no change", "least_change_taken_as_resolved": "57%"}, "Tauc gap": {"bar": "missed, with an error in a change of 23%, against a bar of 9% and 39% for predicting no change", "least_change_taken_as_resolved": "26%"}, "mean bond length": {"bar": "missed, with an error in a change of 2.7% among films, against a bar of 2% and 22% for predicting no change", "least_change_taken_as_resolved": "4%"}, "mean coordination number": {"bar": "missed, with an error in a change of 13% (15% among films), against a bar of 10% and 69% for predicting no change", "least_change_taken_as_resolved": "17%"}}}, "caution": "Some of these results are doubtful; see the notes after them.", "atoms_in_the_cell": {"Al": 4, "B": 2, "N": 36, "O": 23, "Si": 34}, "density_g_per_cm3": 2.866, "youngs_modulus_gpa": 180.869, "mean_coordination": 4.025, "mean_bond_length_angstrom": 1.717, "formation_energy_ev_per_atom": -1.712, "bulk_modulus_gpa": 130.157, "shear_modulus_gpa": 71.298, "failures": [], "structure_from_the_learned_potential": {"cubic_cell_side_angstrom": 10.438, "positions_angstrom": {"Al": [[0.353, 4.375, 8.656], [5.484, 0.095, 4.62], [9.54, 3.12, 6.264], [9.524, 7.807, 4.533]], "B": [[5.985, 3.512, 8.256], [9.413, 5.334, 3.196]], "N": [[8.48, 9.268, 5.056], [1.887, 5.786, 5.723], [2.331, 9.015, 1.824], [4.069, 1.206, 5.209], [10.335, 8.307, 2.989], [2.555, 3.954, 1.067], [6.895, 3.222, 9.365], [1.476, 0.278, 6.85], [3.167, 1.563, 2.428], [2.76, 3.941, 3.796], [3.76, 7.947, 9.606], [1.321, 0.616, 9.656], [1.303, 0.627, 4.09], [3.177, 8.34, 5.917], [9.168, 4.643, 2.157], [8.971, 0.581, 3.086], [6.24, 9.631, 9.952], [1.45, 7.781, 7.775], [0.487, 2.584, 2.238], [5.842, 2.735, 6.932], [8.051, 4.054, 5.703], [2.775, 7.299, 3.409], [0.861, 2.984, 5.689], [10.005, 5.517, 7.169], [5.881, 9.049, 5.643], [1.68, 5.743, 9.369], [7.007, 1.401, 4.528], [9.48, 1.333, 5.806], [7.897, 8.865, 1.642], [0.172, 10.368, 1.322], [5.12, 8.165, 1.647], [4.861, 2.668, 0.615], [7.659, 2.645, 1.658], [9.311, 2.035, 10.329], [5.925, 0.438, 2.109], [3.707, 0.049, 0.148]], "O": [[7.724, 0.958, 8.296], [0.468, 8.039, 5.709], [3.476, 1.727, 7.932], [0.064, 4.259, 0.071], [1.299, 2.912, 8.302], [3.556, 3.723, 6.069], [6.079, 6.688, 9.861], [1.266, 8.503, 10.154], [5.215, 7.118, 7.347], [5.662, 3.651, 4.332], [9.683, 6.039, 4.248], [5.145, 4.617, 8.424], [4.421, 5.921, 4.887], [8.028, 6.993, 5.82], [9.25, 3.232, 8.024], [7.616, 8.801, 7.726], [4.037, 9.789, 3.646], [9.132, 9.846, 9.624], [5.841, 4.706, 1.224], [4.497, 9.723, 7.846], [3.855, 5.878, 0.678], [7.385, 5.669, 7.862], [1.115, 6.333, 1.571]], "Si": [[7.342, 1.367, 2.658], [6.473, 3.293, 0.635], [1.978, 4.122, 5.346], [6.398, 9.342, 1.26], [8.366, 5.536, 6.584], [2.089, 7.4, 9.281], [2.173, 3.014, 2.399], [4.253, 4.345, 4.58], [6.732, 3.016, 5.438], [1.885, 1.421, 8.271], [9.355, 9.335, 2.103], [4.555, 9.516, 9.467], [1.376, 7.699, 2.423], [4.217, 2.201, 6.588], [10.138, 0.569, 10.216], [3.049, 6.86, 4.992], [4.768, 7.139, 0.282], [7.652, 9.884, 8.935], [8.529, 0.462, 4.796], [1.679, 8.989, 6.61], [7.428, 8.544, 6.127], [4.403, 1.175, 1.258], [3.039, 0.713, 3.909], [4.673, 8.543, 6.724], [1.965, 9.858, 0.381], [1.441, 5.175, 0.495], [8.299, 2.322, 8.99], [9.554, 3.291, 1.229], [0.763, 6.625, 6.721], [3.72, 8.509, 2.601], [5.923, 6.083, 8.373], [0.229, 0.994, 2.714], [0.724, 1.247, 5.612], [4.24, 4.291, 0.888]]}}, "structure_relaxed_by_dft": {"cubic_cell_side_angstrom": 10.427, "positions_angstrom": {"Al": [[0.331, 4.364, 8.642], [5.476, 0.094, 4.623], [9.531, 3.115, 6.261], [9.508, 7.782, 4.532]], "B": [[5.975, 3.503, 8.261], [9.383, 5.341, 3.158]], "N": [[8.474, 9.252, 5.04], [1.885, 5.78, 5.733], [2.332, 9.007, 1.825], [4.064, 1.206, 5.214], [10.322, 8.294, 2.987], [2.548, 3.943, 1.046], [6.888, 3.216, 9.366], [1.488, 0.282, 6.843], [3.16, 1.566, 2.434], [2.756, 3.934, 3.795], [3.753, 7.948, 9.599], [1.326, 0.601, 9.641], [1.297, 0.618, 4.091], [3.174, 8.33, 5.906], [9.113, 4.682, 2.101], [8.963, 0.569, 3.082], [6.237, 9.619, 9.94], [1.448, 7.787, 7.77], [0.475, 2.597, 2.252], [5.842, 2.742, 6.927], [8.052, 4.049, 5.681], [2.769, 7.288, 3.41], [0.858, 2.983, 5.685], [9.99, 5.509, 7.173], [5.878, 9.036, 5.634], [1.668, 5.739, 9.345], [7.0, 1.396, 4.522], [9.471, 1.326, 5.809], [7.893, 8.848, 1.644], [0.181, 10.361, 1.325], [5.115, 8.16, 1.646], [4.867, 2.665, 0.633], [7.661, 2.644, 1.668], [9.301, 2.027, 10.331], [5.915, 0.44, 2.102], [3.702, 0.054, 0.149]], "O": [[7.718, 0.952, 8.278], [0.463, 8.023, 5.704], [3.478, 1.752, 7.941], [0.064, 4.254, 0.065], [1.291, 2.914, 8.298], [3.555, 3.726, 6.066], [6.07, 6.69, 9.839], [1.258, 8.475, 10.16], [5.201, 7.104, 7.33], [5.658, 3.638, 4.321], [9.684, 6.013, 4.226], [5.123, 4.608, 8.431], [4.428, 5.917, 4.883], [8.038, 6.985, 5.8], [9.231, 3.228, 8.02], [7.613, 8.777, 7.717], [4.04, 9.781, 3.642], [9.127, 9.83, 9.613], [5.836, 4.719, 1.207], [4.484, 9.718, 7.833], [3.842, 5.879, 0.679], [7.358, 5.647, 7.83], [1.118, 6.316, 1.575]], "Si": [[7.331, 1.36, 2.649], [6.476, 3.301, 0.648], [1.974, 4.119, 5.349], [6.396, 9.331, 1.262], [8.359, 5.524, 6.57], [2.089, 7.395, 9.272], [2.17, 3.02, 2.393], [4.254, 4.341, 4.566], [6.731, 3.011, 5.431], [1.885, 1.427, 8.267], [9.347, 9.332, 2.111], [4.553, 9.514, 9.456], [1.374, 7.689, 2.42], [4.219, 2.208, 6.588], [10.132, 0.565, 10.204], [3.048, 6.846, 4.992], [4.766, 7.135, 0.284], [7.645, 9.865, 8.925], [8.521, 0.459, 4.797], [1.679, 8.98, 6.597], [7.424, 8.534, 6.116], [4.396, 1.172, 1.261], [3.033, 0.715, 3.91], [4.668, 8.533, 6.712], [1.962, 9.84, 0.38], [1.444, 5.171, 0.481], [8.287, 2.312, 8.993], [9.55, 3.304, 1.235], [0.762, 6.619, 6.731], [3.718, 8.498, 2.602], [5.904, 6.068, 8.358], [0.236, 0.999, 2.715], [0.725, 1.247, 5.614], [4.232, 4.286, 0.858]]}}, "notes_on_the_results": {"known_limit": "Over the 6 cells of amorphous Si₈₅Al₉B₆ oxynitride with 62% N, 2 of the 15 B atoms have only two neighbours. The learned potential's fast quench often leaves such atoms, so boron's coordination here, and the properties that depend on it, needn't be a real glass's."}, "run_times": ["melt and quench on the learned potential PET-MAD-S 1.6 (with VASP's single points, to correct its pressure), 6 runs (99 to 101 atoms): 5,025 to 6,547 s each on 4 vCPUs (AMD EPYC).", "r²SCAN+rVV10 relaxation in VASP, 6 runs (99 to 101 atoms): 244 to 641 s each on 16 vCPUs (AMD EPYC).", "r²SCAN response to a field in VASP, 4 runs (99 to 101 atoms): 540 to 1,094 s each on 16 vCPUs (AMD EPYC, Intel Xeon).", "r²SCAN+rVV10 force constants in VASP, 4 runs (99 to 101 atoms): 472 to 533 s each on 16 vCPUs (AMD EPYC).", "r²SCAN+rVV10 elastic constants in VASP, 6 runs (99 to 101 atoms): 588 to 836 s each on 16 vCPUs (AMD EPYC, Intel Xeon).", "HSE06 levels in VASP, 4 runs (99 to 101 atoms): 67 to 133 s each on 16 vCPUs (AMD EPYC).", "r²SCAN optical spectrum in VASP, 4 runs (99 to 101 atoms): 553 to 647 s each on 16 vCPUs (AMD EPYC, Intel Xeon)."]}